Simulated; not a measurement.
{"formula": "PdGeSeS2", "space_group": "C2/m", "property": "point defect", "of": {"defect": "N on S's site", "site": ["S", "4i", 0.1294, 0, 0.9646]}, "method": {"name": "r²SCAN+rVV10 supercell at one k-point, searched from several starting structures in PBEsol, corrected for its size, and set against HSE06's band edges", "program": "VASP 6.6.1, with our DFT code for the band edges and the permittivity, and pydefect 0.10.1 for the correction", "known_error": "Twenty-four acceptors' levels were 0.26 eV from measured ones on average, and mostly too deep; formation energies were 0.5 eV off for Schottky and Frenkel pairs, nearly all in halides, and a like calculation of neutral oxygen vacancies was 0.8 eV off."}, "notes": ["This method has missed carriers that trap themselves on low-spin Co in its oxides, so it may miss one on Pd here, and a level near a band edge may in truth be deeper.", "N₂ is taken as no richer than at 1000 K and 1 bar, and all else is at 0 K.", "Only the nearest neighbours are listed, so longer bonds may be left out.", "The remaining notes are on the crystal's structure and ground state.", "The gap in r²SCAN+rVV10 is typically 20 to 30% too narrow, by our tests."], "caution": "Some of these results are doubtful; see the notes after them.", "structure": {"cell": {"a": 14.324, "b": 3.502, "c": 9.364, "beta": 107.33}, "sites": [["Pd", "4i", 0.1174, 0, 0.4823], ["Ge", "4i", 0.4152, 0, 0.1904], ["Se", "4i", 0.4118, 0, 0.7071], ["S", "4i", 0.1294, 0, 0.9646], ["S", "4i", 0.3251, 0, 0.3476]], "relaxed_in": "r²SCAN+rVV10", "starting_structure": "a calculated one from the Open Quantum Materials Database"}, "values": {"host_band_gap_eV": 2.04, "stable_charges": [0, -1], "transition_levels": [{"charges": "0/-1", "above_valence_band_eV": 0.79, "below_conduction_band_eV": 1.25}], "formation_energy_with_fermi_level_at_valence_band_top_eV": {"0": 3.26, "-1": 4.05}, "formation_energy_with_fermi_level_in_mid_gap_eV": 3.03, "growth_for_these_energies": {"favours_the_defect": "most", "chemical_potentials_from_elements_at_0_K_eV": {"N": -1.03, "S": -0.3}, "in_equilibrium_with": ["N₂ gas at 1000 K and 1 bar", "solid PdGeS₃ from the Materials Project", "solid PdGeS (structure by analogy)"]}, "unpaired_electrons": {"0": 1, "-1": 0}, "capture_of_a_carrier": {"charge_before": 0, "captures": "electron", "zero_phonon_line_eV": 1.25, "relaxation_energy_eV": 0.18, "mean_phonon_energy_meV": 34, "huang_rhys_factor": 5.3, "classical_barrier_to_nonradiative_capture_eV": 1.61, "emission_peak_if_radiative_eV": 1.07, "emission_width_at_300_K_eV": 0.24}}, "ground_state": {"method": "r²SCAN+rVV10", "program": "our DFT code", "energy_above_hull_meV_per_atom": 2, "magnetic_order": "none"}, "notes_on_the_results": {"notes": ["Charges from +1 to −1 were calculated, in a supercell of 50 atoms whose images lie 10.1 Å apart. There, at one mean-value k-point, away from Γ, VASP relaxed nine defect structures with PBEsol, and then, with r²SCAN+rVV10, the best at each charge that the defect held. A relaxation stops, often at its first step in the second functional, once it is predicted to gain under 4 meV more in the first or 8 meV in the second, and that gain is counted. One that runs out of steps may have up to 50 meV left. The size correction (after Kumagai and Oba) uses a static permittivity of 6.4 to 11.7 by axis. Of two sites it is on the one that is lowest at a charge of −1, by 0.33 eV in PBEsol. Its other charges were started only there, and on another site its levels may differ.", "Aligned by the mean electrostatic potential, HSE06's valence-band top lies 0.46 eV below r²SCAN+rVV10's, and its conduction-band bottom 0.34 eV above r²SCAN+rVV10's, whose gap is 1.24 eV with the supercell's settings. Unless it is said below, a deep level stays put while those edges move, so its depth changes by that edge's shift.", "At a charge of −1, it has 2 Ge at 1.81 Å, where S had 2 Ge at 2.24 Å, and lies 0.4 Å off the site. At a charge of 0, with one unpaired electron and 56% of the atoms' spin on one N, it has 2 Ge at 1.84 Å, where S had 2 Ge at 2.24 Å, and lies 0.5 Å off the site.", "These energies put the crystal 2 meV per atom above its competing phases of other formulas, which is within the functional's error, so it is taken as level with them, which narrows the chemical potentials' range or fixes them.", "At a charge of 0 the defect can capture an electron from the conduction-band bottom, which frees 1.25 eV. The atoms then move, by 1.7 amu^½ Å in mass-weighted distance, and give 0.18 eV to phonons, so the emission peaks at 1.07 eV. Of that relaxation, 0.02 eV is the correction for the cell's size, mostly for the ions' polarisation beyond it. The motion and its forces are only those within the cell. By the forces that set off that motion, the phonons' mean energy is 34 meV, and so the Huang–Rhys factor is 5.3. That makes the band 0.18 eV wide at half its height in the cold, and 0.24 eV at 300 K. The two states' parabolas cross 1.6 eV up, which is the classical barrier to capture without light. Any error in HSE06's gap passes into these energies. Stiff modes rule the phonons' mean energy, so the Huang–Rhys factor is a lower bound. In our tests in GaN, this method's emission peaks were 0.15 to 0.9 eV too low."]}, "run_times": {"this_property": ["Our DFT code, r²SCAN single point, 2 runs (10 atoms): 11 s (60 k-points) and 23 s (225 k-points) on 4 vCPUs (AMD EPYC).", "Our DFT code, r²SCAN single point with band energies (10 atoms, 60 k-points, bands at 104 k-points): 9 s on 16 vCPUs (AMD EPYC).", "Our DFT code, r²SCAN single point with band energies, 2 runs (10 atoms, 60 k-points): 13 s (bands at 26 k-points) and 16 s (bands at 32 k-points) on 4 vCPUs (AMD EPYC).", "Our DFT code, HSE06 single point with band energies (10 atoms, 60 k-points, bands at 5 k-points): 2.2 min on 16 vCPUs (Intel Xeon).", "Our DFT code, r²SCAN single point with band energies (10 atoms, 96 k-points, bands at 4 k-points): 10 s on 4 vCPUs (Intel Xeon).", "Our DFT code, r²SCAN DFPT Γ-point phonons, permittivity and Born charges with their ground state (10 atoms, 60 k-points, further k-points of its own for the field's response): 56 s on 16 vCPUs (Intel Xeon).", "pydefect, finite-size charge corrections, 18 runs: 2 to 3 s each on 4 vCPUs (Intel Xeon), summing to 41 s.", "Its runs, timed or not, include those on the perfect crystal, and any on an element, but not those behind its hull of competing phases."]}}